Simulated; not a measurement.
{"formula": "YAs2O4Cl", "space_group": "P42_12", "property": "relaxed structure and formation energy", "method": {"name": "r²SCAN", "program": "dft", "known_error": "On oxides and halides in our tests, it missed measured formation enthalpies by 0.07 eV per atom and volumes by 1% on average. Its competing phases and elements may have used any of our builds. Put on one zero, their energies agreed within 0.13 meV per atom in nine of ten, but about one magnetic run in fifty ended in another state."}, "notes": ["A learned potential took the relaxation's first steps, and DFT finished it. No distortion of lower symmetry was looked for, except any that an order of spins or orbitals brings, so the crystal may be unstable against one.", "The hull is built from a list of measured and predicted phases of these elements, in the same method. Most of those were relaxed by a learned potential and then loosely by DFT, which in a few left the potential's cell as it was.", "In our tests the cohesive energies of 22 transition metals missed by 0.4 eV per atom on average, and a compound carries its elements' errors in proportion.", "A label such as Y1 counts that element's sites, in the structure's order.", "Our list of phases has no other structure of this formula, so none was compared.", "The gap in r²SCAN is typically 20 to 30% too narrow, by our tests."], "values": {"formation_energy_eV_per_atom": -2.13, "energy_above_hull_meV_per_atom": 0, "cohesive_energy_eV_per_atom": 4.95, "band_gap_eV": 3.55, "gap_is_direct": false, "least_direct_gap_eV": 3.59, "density_g_per_cm3": 4.66, "volume_Å3_per_atom": 15.06, "magnetic_order": "none", "dimensions_of_bonding": 3, "is_polar": false, "nearest_neighbours_Å": {"As–O": 1.74, "Y–O": 2.25, "As–Cl": 2.92, "Y–Cl": 3.14}, "neighbours": {"Y1": "8 O (4 at 2.30 and 4 at 2.45 Å)", "Y2": "8 O (4 at 2.25 and 4 at 2.62 Å) and 1 Cl at 3.14 Å", "As": "3 O (1 at 1.74, 1 at 1.91 and 1 at 1.93 Å) and 1 Cl at 2.92 Å [AsO₃ trigonal pyramid]", "O1": "2 As at 1.91 and 1.93 Å (118° apart) and 2 Y at 2.45 and 2.62 Å", "O2": "1 As at 1.74 Å and 2 Y at 2.25 and 2.30 Å", "Cl1": "4 As at 2.92 Å", "Cl2": "1 Y at 3.14 Å"}, "shortest_distances_of_other_pairs_Å": {"Y–Y": 3.87}, "lowest_mixture_of_other_formulas": [{"formula": "Y5As4O12Cl3", "space_group": "P2/c", "share_of_atoms": 0.6, "formation_energy_eV_per_atom": -2.721, "structure_is_by_analogy": true}, {"formula": "As2O3", "space_group": "P2_1/c", "share_of_atoms": 0.25, "formation_energy_eV_per_atom": -1.265, "structure_is_from": "the Materials Project"}, {"formula": "AsOCl", "space_group": "C2", "share_of_atoms": 0.15, "formation_energy_eV_per_atom": -1.093, "structure_is_from": "Alexandria"}], "energy_above_that_mixture_meV_per_atom": -17}, "structure": {"cell": {"a": 7.68, "c": 8.17}, "sites": [["Y", "2a", 0, 0, 0], ["Y", "2c", 0, 0.5, 0.0581], ["As", "8g", 0.1703, 0.251, 0.7146], ["O", "8g", 0.0464, 0.739, 0.8328], ["O", "8g", 0.0945, 0.2389, 0.1455], ["Cl", "2b", 0, 0, 0.5], ["Cl", "2c", 0, 0.5, 0.4427]], "relaxed_in": "r²SCAN", "before_relaxation": {"source": "a guess, made by putting other elements into another crystal's structure, and relaxing or resizing it with learned potentials", "space_group": "P42_12", "cell": {"a": 7.648, "c": 8.211}, "sites": [["Y", "2a", 0, 0, 0], ["Y", "2c", 0, 0.5, 0.0458], ["As", "8g", 0.175, 0.2493, 0.7136], ["O", "8g", 0.0452, 0.7406, 0.8311], ["O", "8g", 0.0924, 0.2414, 0.145], ["Cl", "2b", 0, 0, 0.5], ["Cl", "2c", 0, 0.5, 0.4601]]}}, "notes_on_the_results": {"notes": ["Its formula gives only the ratio of its atoms. Judged by their distances, some form As4O8 groups.", "Through its 8 O, Y1 shares edges with 4 Y and 4 As, and corners with 4 As. Through its 8 O and 1 Cl, Y2 shares edges with 4 Y and 4 As, and corners with 4 As. Through its 3 O and 1 Cl, As shares edges with 2 Y, and corners with 2 Y and 5 As (As–O/Cl–As 77 to 163°).", "The formation energy is relative to hcp Y (ferromagnetic in r²SCAN, unlike the real metal; the moments lower that metal by about 40 meV per Y atom), black As (not its usual form), O₂ molecules and Cl₂ molecules.", "The relaxed crystal is itself among the listed phases, one built by analogy with a form of YSb₂O₄Cl.", "No moments survive from a start with parallel spins.", "The band gap is indirect, from a point near k = (0, 0, 0.22) to Z. At their nearest, the two edges' k-points lie 0.21 Å⁻¹ apart. The least direct gap lies at a point near k = (0, 0, 0.4). Here k is in the reciprocal axes of the conventional cell."]}, "run_times": {"relaxation_and_ground_state": ["The learned potential PET-MAD, first guess at the structure, which DFT may not use (32 atoms): 15 s on 4 vCPUs (AMD EPYC).", "r²SCAN single point (32 atoms, 3×3×3 k-mesh, spin-polarised): 53 s on 4 vCPUs (Intel Xeon).", "r²SCAN relaxation, 2 runs (32 atoms): 10 s (5×5×5 k-mesh, 2 steps) and 21 s (3×3×3 k-mesh, 9 steps) on 16 vCPUs.", "r²SCAN single point with band energies, 2 runs (32 atoms, 3×3×3 k-mesh): 23 s (bands at 35 k-points) and 29 s (bands at 22 k-points) on 16 vCPUs (Intel Xeon).", "Together these used 27 vCPU-minutes."]}}